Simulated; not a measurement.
{"formula": "BaSrNF", "space_group": "R3m", "property": "electronic permittivity and Born charges", "method": {"name": "HSE06 perturbation theory, with the ions held, on the structure from r²SCAN", "program": "dft", "known_error": "In our tests of HSE06 on 19 crystals without moments, the electronic permittivity was typically 2% from the measured one, and at worst 35% too low."}, "notes": ["The indices and the reflectance, at normal incidence, hold well below the gap and above the vibrations, and the polarisability is by Clausius and Mossotti's relation. A single permittivity is a mean over directions, and the single index and the reflectance follow from the mean electronic permittivity. The principal indices are listed lowest first, and the birefringence is their spread.", "Tensors have x along a and y in the plane of a and b, and a Born tensor is that of the atom at its site's listed position, with a row for each direction of the field.", "The structure's stability wasn't tested in HSE06.", "The remaining notes are on the crystal's structure and ground state.", "The gap in r²SCAN is typically 20 to 30% too narrow, by our tests."], "caution": "Some of these results are doubtful; see the notes after them.", "values": {"electronic_permittivity": 4.4, "refractive_index": 2.1, "principal_refractive_indices": [1.898, 2.189, 2.189], "birefringence": 0.291, "reflectance_below_the_gap": 0.125, "electronic_polarisability_Å3_per_formula_unit": 10.5, "electronic_permittivity_tensor": [[4.79, 0, 0], [0, 4.79, 0], [0, 0, 3.6]], "born_charges_e": [{"site": "Ba", "mean": 2.35, "tensor": [[2.63, 0, 0], [0, 2.63, 0], [0, 0, 1.81]]}, {"site": "Sr", "mean": 2.3, "tensor": [[2.36, 0, 0], [0, 2.36, 0], [0, 0, 2.18]]}, {"site": "N", "mean": -3.1, "tensor": [[-3.67, 0, 0], [0, -3.67, 0], [0, 0, -1.95]]}, {"site": "F", "mean": -1.56, "tensor": [[-1.31, 0, 0], [0, -1.31, 0], [0, 0, -2.04]]}]}, "structure": {"cell": {"a": 3.795, "c": 19.904}, "sites": [["Ba", "3a", 0, 0, 0], ["Sr", "3a", 0, 0, 0.1864], ["N", "3a", 0, 0, 0.5921], ["F", "3a", 0, 0, 0.776]], "relaxed_in": "r²SCAN", "starting_structure": "a calculated one from the Alexandria database"}, "ground_state": {"method": "r²SCAN", "program": "dft", "energy_above_hull_meV_per_atom": 16, "magnetic_order": "none"}, "notes_on_the_results": {"notes": ["Those differ slightly, which adds to the error of any difference between the runs, and can by itself fail a check.", "The field's first k-mesh was too coarse, so HSE06's response is from a finer one."]}, "run_times": {"this_property": ["HSE06 single point (4 atoms, 64 k-points): 8 s on 16 vCPUs (AMD EPYC).", "HSE06 DFPT permittivity and Born charges with their ground state (4 atoms, 64 k-points): 97 s on 16 vCPUs (AMD EPYC).", "HSE06 DFPT permittivity and Born charges with their ground state (4 atoms, 256 k-points, further k-points of its own for the field's response): 35 s on 16 vCPUs (AMD EPYC).", "Together these used 37 vCPU-minutes."]}}